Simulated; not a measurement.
{"film": "amorphous InGaZnO₄", "defect": "one H in an oxygen vacancy", "method": "Plane-wave PAW DFT in VASP 6.6.1, with the potentials In_d, Ga_d_GW, Zn, O and H, at 450 eV, in a periodic amorphous cell of about 72 metal atoms, made self-consistent at the one k-point (¼, ¼, ¼). Each run begins with a rough one in PBEsol, which in a charged cell gives a BRMIX warning, as it starts from neutral atoms. Every run is a single point at a structure that r²SCAN relaxed in our DFT code, in a cell that a learned potential had quenched. A defect's structure is a minimum from a search about one site. It needn't be the lowest there, nor its charge the stable one. The cell has one defect for about 100 O, and a uniform background cancels any charge. Its O are matched to the perfect film's by the least movement, which also names any vacant site, and a distance from the defect is from the nearest of that site and its H. r²SCAN and LAK are meta-GGAs, and HSE06 is a screened hybrid. A quadrupole coupling, as NMR sees it, is C_Q = eQV_zz/h, where V_zz is the largest principal value in size of the electric field gradient at the nucleus, with the atoms at rest and no spin. η is that tensor's asymmetry, from 0 to 1, and near 1 the sign of C_Q means little. Q is 2.85783 for ²H, −25.58 for ¹⁷O, 772 for ¹¹⁵In, 107 for ⁷¹Ga and 122 for ⁶⁷Zn, in mb (Pyykkö, Mol. Phys. 116, 1328, 2018), the last good to 8%. The cores are frozen, so their polarisation is left out. The atoms described are any H, any hydroxyl's O, the nearest metal to any H on metal and, where electrons are trapped, the nearby metal or pair of metals whose spheres gain most s electrons in r²SCAN. Beside an H, those must also match the metals that hold the electrons in our DFT code. If that leaves no O or no metal, the most changed one is added, which is that within 4 Å whose 1s level the defect moves most, up or down. In, Ga and Zn count as bonded to O within 2.65, 2.35 and 2.5 Å, and to H within 2.45, 2.2 and 2.25, and H to O within 1.3.", "film's_making": "The film is modelled by 8 cubic, periodic and stoichiometric cells of 168 atoms, with no surface and no hydrogen of their own. A learned potential cooled each from a melt, at 10 K/ps from 1,900 to 700 K, at no pressure. r²SCAN relaxed the cells to zero pressure, though a cube keeps a shear stress of about 1 GPa, and aged them: it put a vacancy (neutral, and +2) or a proton at each O, or a hydride beside each metal atom, relaxed, undid that and relaxed again, and kept any form that was over 0.04 eV lower with no O–O or metal–metal bond. A wider search can still find lower ones. A sputtered or ALD film isn't made so, and its structure may differ.", "known_errors": "Against PySCF's r²SCAN with all electrons in 11 small molecules, the gradients at In, Ga and Zn were on average 10 to 12% too small with the usual potentials, and 2 to 4% with semicore ones, which free the next s and p shells. With either they were about 4% too small at O, and 3% too large at H. In four cells of amorphous InGaZnO₄, semicore potentials raised In's by 10%, Ga's by 9% and Zn's by 4%. No value here is corrected for that. In five defects' cells with the usual potentials, a cutoff of 600 eV or four k-points moved an element's in r²SCAN by under 1% on average. No larger cell was tried, and no second code has repeated a film.", "lab_check": "Against seven measured couplings of Zn, Ga and O in crystalline oxides and hydroxides, r²SCAN's median miss was 20%, which misses our bar of 15%, LAK's 20% and HSE06's 18%. r²SCAN's were 20 to 26% too small at three Ga, 43% at the one Zn, and up to 17% too large at three O. With semicore potentials, which we tried afterwards, its median miss was 18%. We found none at In or H, or in a film.", "series": "Quadrupole couplings: single H atoms in oxygen vacancies in amorphous InGaZnO₄", "cell": {"name": "cell 5, site 89", "atoms_with_no_defect": "In24 Ga24 Zn24 O96", "side_Å": 12.84, "film's_density_g/cm³": 5.84}, "charge": "+1", "hydrogen_is": "H on metal", "metals_about_the_vacant_site_in_the_perfect_film": "InZn3", "atoms_within_4_Å_of_the_defect_or_described_below,_by_their_numbers_in_this_cell,_xyz_in_Å": "the vacant site: 0.12 -0.09 0.30; H 167: 0.00 0.00 0.00; Zn 56: 1.11 -0.07 -1.42; Zn 54: -0.51 1.71 0.59; In 19: -1.31 -1.55 0.35; O 93: -2.59 0.24 0.23; O 98: 1.23 2.11 1.28; O 163: 2.73 -0.44 -0.08; Zn 61: 2.47 0.54 1.69; O 88: 0.28 -1.75 -2.22; O 82: 0.08 -3.12 0.22; O 137: -1.35 2.61 -0.94; O 114: -2.05 -1.50 2.30; O 81: 1.63 -0.36 3.22; O 85: 2.31 1.56 -1.81; Zn 57: -0.35 -1.29 3.37; O 102: 0.33 0.63 -3.40; O 87: -1.94 2.36 1.83; Ga 37: 1.08 -3.15 -1.33; O 121: -2.73 -2.10 -1.09; Ga 25: -3.49 -0.18 -1.40; In 4: 2.69 2.87 -0.12", "about_this_form": ["The film doesn't go back once this defect is undone, so its changes include a lasting rearrangement."], "nuclei": [{"nucleus": "²H of atom 167", "is": "an H on metal", "neighbours_(and_how_many_O_each_metal_has)": "Zn at 1.80 Å (4 O), Zn at 1.88 Å (3 O), In at 2.06 Å (4 O); nearest O at 2.61 and 2.76 Å", "C_Q_MHz": {"r²SCAN": -0.034, "LAK": -0.036, "HSE06": -0.036}, "η": {"r²SCAN": 0.33, "LAK": 0.31, "HSE06": 0.32}}, {"nucleus": "¹⁷O of atom 137", "is": "the most changed O within 4 Å", "neighbours_(and_how_many_O_each_metal_has)": "Zn at 1.96 Å (3 O), In at 2.02 Å (5 O), In at 2.18 Å (6 O)", "from_the_defect_Å": 3.08, "in_the_perfect_film": "Zn at 2.02 Å (4 O), In at 2.05 Å (5 O), In at 2.25 Å (5 O), In at 2.34 Å (6 O)", "moved_from_there_Å": 0.24, "in_the_perfect_film_in_r²SCAN": {"C_Q_MHz": 2.14, "η": 0.68}, "C_Q_MHz": {"r²SCAN": 3.36, "LAK": 3.05, "HSE06": 3.58}, "η": {"r²SCAN": 0.75, "LAK": 0.69, "HSE06": 0.82}}, {"nucleus": "⁶⁷Zn of atom 56", "is": "the nearest metal to an H on metal", "neighbours": "O at 2.04, 2.06, 2.14 and 2.25 Å; H at 1.80 Å; nearest metal Zn at 2.74 Å", "from_the_defect_Å": 1.8, "in_the_perfect_film": "O at 1.99, 2.07, 2.12, 2.17 and 2.21 Å; nearest metal Zn at 2.75 Å", "moved_from_there_Å": 0.04, "in_the_perfect_film_in_r²SCAN": {"C_Q_MHz": 19.3, "η": 0.25}, "C_Q_MHz": {"r²SCAN": 18.0, "LAK": 18.3, "HSE06": 18.1}, "η": {"r²SCAN": 0.88, "LAK": 0.87, "HSE06": 0.9}}], "other_atoms_within_4_Å": {"columns": "the atom (and its neighbours), its distance from the defect in Å, C_Q in MHz in the perfect film in r²SCAN, the same here in r²SCAN, LAK and HSE06, and η here in r²SCAN", "rows": ["Zn 54 (3 O and 1 H, was 4 O) 1.88 -18.2 -23.0 -23.3 -23.7 0.83", "In 19 (4 O and 1 H, was 5 O) 2.04 114 218 214 231 0.31", "O 93 (In3Ga) 2.61 -3.22 -2.69 -2.61 -2.78 0.75", "O 98 (InZn3) 2.65 0.94 -1.53 -1.39 -1.57 0.93", "O 163 (InZn3) 2.66 4.08 3.69 3.47 3.86 0.46", "Zn 61 (4 O) 2.80 18.9 -16.5 -16.8 -17.2 0.77", "O 88 (InGaZn2) 2.84 2.71 2.36 2.21 2.48 0.76", "O 82 (InGaZn) 3.03 3.64 4.23 3.87 4.47 0.80", "O 114 (In2Zn2) 3.28 2.08 2.30 2.26 2.30 0.85", "O 81 (InZn3) 3.30 3.47 2.41 2.25 -2.56 0.98", "O 85 (InGaZn2) 3.32 -2.88 -2.41 -2.28 -2.55 0.58", "Zn 57 (4 O) 3.32 33.4 29.3 29.8 29.6 0.87", "O 102 (InGaZn2) 3.48 -2.93 -2.92 -2.69 -3.12 0.59", "O 87 (In2GaZn, was InGaZn) 3.55 3.72 -3.13 -2.91 -3.32 0.77", "Ga 37 (4 O) 3.59 14.7 16.5 16.4 16.9 0.65", "O 121 (In3Ga) 3.61 -1.18 -1.60 -1.53 -1.68 0.04", "Ga 25 (5 O) 3.77 -8.8 -3.3 -3.3 -3.5 0.46", "In 4 (6 O) 3.94 99 -102 -100 -108 0.86"]}, "run_times": ["r²SCAN ground state, with core levels and field gradients, in VASP, 2 runs (168 atoms): 502 to 512 s each on 16 vCPUs (AMD EPYC).", "LAK ground state, with core levels and field gradients, in VASP (168 atoms): 1,117 s on 16 vCPUs (AMD EPYC).", "HSE06 ground state, with core levels and field gradients, in VASP (168 atoms): 3,663 s on 16 vCPUs (AMD EPYC)."]}